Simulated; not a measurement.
{"formula": "Ag2BeSiTe4", "space_group": "I-4", "property": "surface energy and band edges", "of": {"face": "(0 0 1)", "terminations": ["half a plane of AgBe, with 2 Te at 1.37 Å beneath it as cut", "half a plane of AgBe, with 2 Te at 1.37 Å beneath it as cut"]}, "method": {"name": "r²SCAN+rVV10 on a slab, with HSE06 for the band edges that are marked so", "program": "dft", "known_error": "In our tests on ten faces, ionisation energies were on average 0.4 eV off in HSE06 and 0.8 in r²SCAN, and up to 1.1 and 1.7 too low (MgO), and seven faces' affinities 0.3 and 0.4 eV off on average, and up to 0.9 and 1.2; the surface energy is untested."}, "notes": ["The band edges are the crystal's own, and leave out the face's states in the gap, which either side may hold.", "The cut leaves half of one plane on each side, and a face that ends in a whole plane can have very different values.", "The cut breaks 5.2 Ag–Te (2.76 Å) and 5.2 Be–Te (2.44 Å) bonds per nm², for the two new faces together.", "The slab's two sides end in the same planes, but their atoms may lie differently, so its energy and stress are their means, and any pair of numbers has one for each.", "The slab is bare and stoichiometric. A learned potential (PET-OMat) chose its cut and starting positions, from which r²SCAN+rVV10 relaxed it, with its middle held. A reconstruction may have been missed.", "The remaining notes are on the crystal's structure and ground state.", "r²SCAN+rVV10 puts Cu's and Ag's filled d levels too high, so such a compound's gap is typically 0.6 to 1.1 eV too narrow, and can close.", "With spin–orbit coupling a gap in r²SCAN+rVV10 is usually too narrow, so it needn't be nearer the real one than the gap without."], "caution": "Some of these results are doubtful; see the notes after them.", "values": {"mean_surface_energy_J_per_m2": 0.57, "ionisation_energy_eV": [5.46, 5.4], "electron_affinity_eV": [4.21, 4.14], "ionisation_energy_hse06_eV": [5.74, 5.67], "electron_affinity_hse06_eV": [4.04, 3.97], "filled_surface_states_above_valence_top_eV": 0.2, "mean_tensile_surface_stress_averaged_over_directions_N_per_m": 0.1, "outer_atoms_move_out_from_slab_middle_A": [{"Ag": -1.65, "Be": -2.37}, {"Ag": -1.59, "Be": -2.32}]}, "structure": {"cell": {"a": 6.231, "c": 11.378}, "sites": [["Ag", "2a", 0, 0, 0], ["Ag", "2c", 0, 0.5, 0.25], ["Be", "2b", 0, 0, 0.5], ["Si", "2d", 0, 0.5, 0.75], ["Te", "8g", 0.2119, 0.2455, 0.6205]], "relaxed_in": "r²SCAN+rVV10", "starting_structure": "a calculated one from the Alexandria database", "slab": {"atoms": 64, "thickness_A": 22.8, "surface_cell": {"a": 6.23, "b": 12.46, "gamma": 90.0}}}, "ground_state": {"method": "r²SCAN+rVV10", "program": "dft", "energy_above_hull_meV_per_atom": 4, "magnetic_order": "none"}, "notes_on_the_results": {"notes": ["Relaxing forms new Be–Te bonds of 2.49 Å in place of severed ones.", "It moves Be atoms by up to 2.5 Å, so the values are of a face that has rearranged, and may no longer end as it was cut.", "The values leave out spin–orbit coupling, which takes the crystal's gap from 1.25 to 1.09 eV, and can move both band edges."]}, "run_times": {"this_property": ["The learned potential PET-OMat, first guess at the structure, which DFT may not use (8 atoms): 11 s on 4 vCPUs (AMD EPYC).", "The learned potential PET-OMat, screening and relaxations of candidate slabs, 4 runs (at most 128 atoms): from 78 s (1 face) to 6.8 min (14 faces) on 16 vCPUs (AMD EPYC), summing to 11 min.", "r²SCAN+rVV10 single point, 33 runs: from 11 s (16 atoms, 30 k-points) to 6.6 min (64 atoms, 45 k-points, cell with vacuum) on 16 vCPUs (AMD EPYC), summing to 46 min.", "r²SCAN+rVV10 single point, 5 runs: from 11 s (8 atoms, 54 k-points) to 28 s (8 atoms, 165 k-points) on 4 vCPUs (AMD EPYC), summing to 93 s.", "r²SCAN+rVV10 relaxation in a fixed cell, 9 runs (cell with vacuum): from 41 s (32 atoms, 6 k-points, 7 steps) to 2.9 min (40 atoms, 36 k-points, 7 steps) on 16 vCPUs (AMD EPYC), summing to 14 min.", "HSE06 single point with band energies (8 atoms, 75 k-points, bands at 4 k-points): 41 s on 16 vCPUs (AMD EPYC).", "r²SCAN+rVV10 single point with band energies, 2 runs (8 atoms, bands at 1 k-point): 8 s (75 k-points) and 9 s (32 k-points) on 4 vCPUs (AMD EPYC).", "r²SCAN+rVV10 single point with band energies, 3 runs (cell with vacuum): from 1.9 min (48 atoms, 15 k-points, bands at 17 k-points) to 3.6 min (80 atoms, 6 k-points, bands at 14 k-points) on 16 vCPUs (AMD EPYC), summing to 8.0 min.", "HSE06 single point, 3 runs (cell with vacuum): from 10 min (24 atoms, 9 k-points) to 18 min (32 atoms, 6 k-points) on 16 vCPUs (AMD EPYC), summing to 42 min.", "HSE06 single point (48 atoms, 4 k-points, cell with vacuum): 28 min on 32 vCPUs (AMD EPYC).", "Together these used 48 vCPU-hours.", "These runs were for 7 cuts of its faces together."]}}